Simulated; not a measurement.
{"formula": "SrPtP", "space_group": "Pmc2_1", "property": "relaxed structure and formation energy", "method": {"name": "r²SCAN", "program": "our DFT code", "known_error": "On compounds other than oxides and halides in our tests, it missed measured formation enthalpies by 0.06 eV per atom and volumes by 1.6% on average. Its competing phases and elements may have used any of our builds. Put on one zero, their energies agreed within 0.13 meV per atom in nine of ten, but about one magnetic run in fifty ended in another state."}, "notes": ["A learned potential took the relaxation's first steps, and DFT finished it. No distortion of lower symmetry was looked for, except any that an order of spins or orbitals brings, so the crystal may be unstable against one.", "The hull is built from a list of measured and predicted phases of these elements, in the same method. Most of those were relaxed by a learned potential and then loosely by DFT, which in a few left the potential's cell as it was.", "In our tests the cohesive energies of 22 transition metals missed by 0.4 eV per atom on average, and a compound carries its elements' errors in proportion.", "A label such as Sr1 counts that element's sites, in the structure's order.", "The formation energy is relative to fcc Sr (ferromagnetic in r²SCAN, unlike the real metal; the moments lower that metal by about 8 meV per Sr atom), fcc Pt and black P (measured enthalpies usually start from red P or else from white P, which lies higher).", "With spin–orbit coupling a gap in r²SCAN is usually too narrow, so it needn't be nearer the real one than the gap without."], "caution": "Some of these results are doubtful; see the notes after them.", "values": {"formation_energy_eV_per_atom": -1.243, "energy_above_hull_meV_per_atom": 18, "cohesive_energy_eV_per_atom": 4.86, "band_gap_eV": 0.15, "gap_is_direct": false, "least_direct_gap_eV": 0.22, "density_g_per_cm3": 7.97, "volume_Å3_per_atom": 21.78, "magnetic_order": "none", "formation_energy_with_spin_orbit_eV_per_atom": -1.224, "band_gap_with_spin_orbit_eV": 0.0, "states_at_fermi_level_with_spin_orbit_per_eV_per_atom": 0.01, "dimensions_of_bonding": 3, "is_polar": true, "nearest_neighbours_Å": {"Pt–P": 2.29, "Sr–P": 3.12, "Sr–Pt": 3.13}, "neighbours": {"Sr1": "6 Pt (2 at 3.13, 2 at 3.15 and 2 at 3.39 Å), 4 P (2 at 3.16 and 2 at 3.18 Å) and 3 Sr (2 at 3.70 and 1 at 3.79 Å)", "Sr2": "6 P (2 at 3.12, 2 at 3.16 and 2 at 3.27 Å), 6 Pt (2 at 3.37, 2 at 3.41 and 2 at 3.47 Å) and 1 Sr at 3.79 Å [distorted SrP₆ trigonal prism]", "Pt1": "3 P (1 at 2.29 and 2 at 2.48 Å), 1 Pt at 2.98 Å and 6 Sr (2 at 3.15, 2 at 3.37 and 2 at 3.39 Å)", "Pt2": "3 P (1 at 2.29, 1 at 2.32 and 1 at 2.48 Å), 1 Pt at 2.98 Å and 2 Sr at 3.13 Å", "P1": "3 Pt at 2.48 Å and 6 Sr (2 at 3.16, 2 at 3.18 and 2 at 3.27 Å)", "P2": "3 Pt (2 at 2.29 and 1 at 2.32 Å) and 4 Sr (2 at 3.12 and 2 at 3.16 Å)"}, "lowest_mixture_of_other_formulas": [{"formula": "Sr4Pt5P5", "space_group": "Cmcm", "share_of_atoms": 0.737, "formation_energy_eV_per_atom": -1.137, "structure_is_by_analogy": true}, {"formula": "Sr5P4", "space_group": "Cmce", "share_of_atoms": 0.158, "formation_energy_eV_per_atom": -1.285, "structure_is_by_analogy": true}, {"formula": "SrPt2", "space_group": "Fd-3m", "share_of_atoms": 0.105, "formation_energy_eV_per_atom": -0.946, "structure_is_from": "the Materials Project"}], "energy_above_that_mixture_meV_per_atom": -104}, "structure": {"cell": {"a": 4.645, "b": 8.42, "c": 6.683}, "sites": [["Sr", "2a", 0, 0.0948, 0], ["Sr", "2a", 0, 0.3735, 0.4457], ["Pt", "2b", 0.5, 0.157, 0.6904], ["Pt", "2b", 0.5, 0.3372, 0.0748], ["P", "2b", 0.5, 0.1183, 0.3229], ["P", "2b", 0.5, 0.4248, 0.7504]], "relaxed_in": "r²SCAN", "before_relaxation": {"source": "a calculated one from the Alexandria database", "space_group": "Pmc2_1", "cell": {"a": 4.668, "b": 8.466, "c": 6.723}, "sites": [["Sr", "2a", 0, 0.0946, 0], ["Sr", "2a", 0, 0.3741, 0.4471], ["Pt", "2b", 0.5, 0.1554, 0.6888], ["Pt", "2b", 0.5, 0.337, 0.0771], ["P", "2b", 0.5, 0.1184, 0.3224], ["P", "2b", 0.5, 0.4239, 0.7515]]}}, "notes_on_the_results": {"notes": ["The values with spin–orbit coupling rest on a further run, with no atom moved. All the others leave it out. In our tests on six compounds, our DFT code and VASP differed by 0.01 eV per atom on average in the coupling's effect on the formation energy. The states at the Fermi level that it has with the coupling are averaged over about 0.1 eV, and the mesh of k-points doesn't resolve so few.", "With a gap as narrow as this crystal's, r²SCAN can put the wrong valley lowest, as it does in Ge.", "Through its 4 P, Sr1 shares edges with 6 Sr and 2 Pt, and corners with 8 Sr (Sr–P–Sr 137 to 143°) and 8 Pt. Through its 6 P, Sr2 shares faces with 2 Sr, edges with 4 Sr and 6 Pt, and corners with 8 Sr (Sr–P–Sr 137 to 153°) and 6 Pt. Through its 3 P, Pt1 shares edges with 4 Sr, and corners with 8 Sr and 6 Pt (Pt–P–Pt 81 to 140°). Through its 3 P, Pt2 shares edges with 4 Sr, and corners with 6 Sr and 6 Pt (Pt–P–Pt 81 to 140°).", "The crystal lies 18 meV per atom above another structure of this formula, one built by analogy with a form of BaPtP, in space group P2_13. That structure has a formation energy of −1.261 eV per atom and 21.8 Å³ per atom, and is listed with 12 atoms in its primitive cell. On its own mesh of k-points, that structure's gap is zero in r²SCAN.", "No moments survive from a start with parallel spins.", "The band gap is indirect, from a point near k = (0, 0.25, 0) to a point near k = (0, 0.42, 0). At their nearest, the two edges' k-points lie 0.12 Å⁻¹ apart. The least direct gap lies at a point near k = (0, 0.35, 0). Here k is in the reciprocal axes of the conventional cell.", "With spin–orbit coupling it has no gap, as the valence and conduction bands touch.", "In r²SCAN, a gap as narrow as this crystal's is often half the real one, or less."]}, "run_times": {"relaxation_and_ground_state": ["The learned potential PET-MAD, first guess at the structure, which DFT may not use (12 atoms): 8 s on 4 vCPUs (Intel Xeon).", "Our DFT code, r²SCAN single point, 6 runs (12 atoms): from 13 s (54 k-points, light settings) to 45 s (54 k-points, spin-polarised) on 4 vCPUs (Intel Xeon), summing to 2.8 min.", "Our DFT code, r²SCAN relaxation (12 atoms, 80 k-points, 7 steps): 13 s on 16 vCPUs (Intel Xeon).", "Our DFT code, r²SCAN single point with band energies (12 atoms, 90 k-points, bands at 109 k-points): 22 s on 16 vCPUs (Intel Xeon).", "Our DFT code, r²SCAN single point with band energies, 2 runs (12 atoms, 90 k-points): 30 s (bands at 7 k-points) and 32 s (bands at 17 k-points) on 4 vCPUs (Intel Xeon).", "Our DFT code, r²SCAN+SOC single point with band energies (12 atoms, 54 k-points, bands at 17 k-points): 23 s on 16 vCPUs (Intel Xeon).", "Our DFT code, r²SCAN+SOC single point with density of states (12 atoms, 108 k-points, 864-point k-mesh for the density of states): 4.0 min on 16 vCPUs (Intel Xeon).", "Together these used 96 vCPU-minutes."]}}